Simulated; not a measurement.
{"material": "amorphous Sc₀.₇Si₀.₃O₁N₀.₄₃ on GaN", "family": "amorphous insulators on GaN and silicon carbide", "design": {"channel": "GaN", "host": "Sc", "guest": "Si", "share": 0.3, "nitrogen": 0.3}, "what": "one periodic stack of amorphous Sc₀.₇Si₀.₃O₁N₀.₄₃ and GaN(0001), with two interfaces", "formula": "Ga120Sc35H18N143O57Si15", "method": "Quenched from the melt with the learned potential PET-MAD, and partly relaxed in r²SCAN with the channel's inner planes held. The barriers use this stack's line-up, HSE06 edges for the channel, and dielectric-dependent PBE0 edges for the vibrating glass. The channel is two mirrored halves, whose backs are capped with hydrogen and face each other across a gap.", "check_against_measurements": {"summary": "Barriers for holes were compared with 18 photoemission values from three groups, mostly of simple oxides on GaN. A change of insulator within one group's values was 0.63 eV off, against 1.03 eV for predicting no change, but among the metal oxides alone it was hardly better than predicting no change. Barriers for electrons failed the same check (1.6 eV off, no better than no change), and oxynitrides, the interface's own dipole and the other properties are unchecked.", "properties": {"barrier for holes": {"bar": "missed, with an error in a change of 0.63 eV, where 0.5 was allowed and predicting no change gives 1.03", "least_change_taken_as_resolved": "0.65 eV"}}, "failed": {"barrier for electrons": "an error in a change of 1.63 eV, against a bar of 0.50 and 1.60 for predicting no change"}}, "known_limit": "Against 12 measured cases on GaN and SiC, ten of this method's conduction edges were within about 0.8 eV, as often high as low. MgO's was about 3 eV too low, and that of an oxide of Al and Ti 1.5 eV too high. So a change in the barrier for electrons between insulators was no better than predicting none.", "caveats": ["By our own rule, a cell is partly crystallised if its cations' strongest Bragg peak is over half a perfect crystal's. Glassy ones have 0.15 to 0.4 of it, and some lie between.", "The hybrid's gaps of these glasses can miss those of real films by about 2 eV either way. Silica's is 9.9 eV against a measured 8.9 (Afanas'ev and Stesmans, 2000), and MgO's barriers on GaN are 2.3 eV for holes and 0.1 for electrons, against a measured 1.2 and 2.8 (Supardan and colleagues, 2019)."], "quench_ps": 13.8, "partly_crystallised": false, "strongest_bragg_peak_of_the_cations": 0.207, "barriers_ev": {"electrons": 2.257, "holes": -0.565}, "r2scan_gap_at_one_k_point_ev": 1.533, "largest_force_left_ev_angstrom": 0.119, "structure_from_learned_potential": {"lattice_angstrom": [[9.567, 5.524, 0.0], [-9.567, 5.524, 0.0], [0.0, 0.0, 46.494]], "sites_fractional": [["Ga", 0.9887, 0.4852, 0.6089], ["Ga", 0.1566, 0.8259, 0.597], ["Ga", 0.9965, 1.0, 0.602], ["Ga", 0.1607, 0.3315, 0.5975], ["Ga", 0.3252, 0.6629, 0.6093], ["Ga", 0.3309, 0.1712, 0.6005], ["Ga", 0.4941, 0.4984, 0.6011], ["Ga", 0.6571, 0.8302, 0.6012], ["Ga", 0.4846, 0.9948, 0.603], ["Ga", 0.6634, 0.3257, 0.6043], ["Ga", 0.818, 0.6581, 0.6089], ["Ga", 0.8164, 0.1532, 0.5997], ["N", 0.1564, 0.6567, 0.5926], ["N", 0.3207, 0.9968, 0.5886], ["N", 0.1638, 0.1643, 0.5872], ["N", 0.3304, 0.5047, 0.5894], ["N", 0.4856, 0.8291, 0.5906], ["N", 0.5015, 0.3353, 0.5889], ["N", 0.6618, 0.6634, 0.589], ["N", 0.8271, 0.9918, 0.588], ["N", 0.6519, 0.1579, 0.5883], ["N", 0.8303, 0.4979, 0.5928], ["N", 0.988, 0.825, 0.5916], ["N", 0.9865, 0.3258, 0.5889], ["Ga", 0.1657, 0.6624, 0.5484], ["Ga", 0.3333, 0.0006, 0.5463], ["Ga", 0.1665, 0.1659, 0.546], ["Ga", 0.3346, 0.5027, 0.5473], ["Ga", 0.4971, 0.8322, 0.5482], ["Ga", 0.5016, 0.3345, 0.547], ["Ga", 0.6672, 0.6662, 0.5475], ["Ga", 0.8325, 0.9987, 0.5466], ["Ga", 0.6645, 0.1661, 0.5468], ["Ga", 0.8337, 0.5005, 0.5495], ["Ga", 0.9961, 0.8315, 0.5476], ["Ga", 0.9973, 0.3333, 0.5471], ["N", 0.0, 0.5, 0.5338], ["N", 0.1667, 0.8333, 0.5338], ["N", 0.0, 0.0, 0.5338], ["N", 0.1667, 0.3333, 0.5338], ["N", 0.3333, 0.6667, 0.5338], ["N", 0.3333, 0.1667, 0.5338], ["N", 0.5, 0.5, 0.5338], ["N", 0.6667, 0.8333, 0.5338], ["N", 0.5, 0.0, 0.5338], ["N", 0.6667, 0.3333, 0.5338], ["N", 0.8333, 0.6667, 0.5338], ["N", 0.8333, 0.1667, 0.5338], ["Ga", 0.0, 0.5, 0.4917], ["Ga", 0.1667, 0.8333, 0.4917], ["Ga", 0.0, 0.0, 0.4917], ["Ga", 0.1667, 0.3333, 0.4917], ["Ga", 0.3333, 0.6667, 0.4917], ["Ga", 0.3333, 0.1667, 0.4917], ["Ga", 0.5, 0.5, 0.4917], ["Ga", 0.6667, 0.8333, 0.4917], ["Ga", 0.5, 0.0, 0.4917], ["Ga", 0.6667, 0.3333, 0.4917], ["Ga", 0.8333, 0.6667, 0.4917], ["Ga", 0.8333, 0.1667, 0.4917], ["N", 0.1667, 0.6667, 0.478], ["N", 0.3333, 1.0, 0.478], ["N", 0.1667, 0.1667, 0.478], ["N", 0.3333, 0.5, 0.478], ["N", 0.5, 0.8333, 0.478], ["N", 0.5, 0.3333, 0.478], ["N", 0.6667, 0.6667, 0.478], ["N", 0.8333, 1.0, 0.478], ["N", 0.6667, 0.1667, 0.478], ["N", 0.8333, 0.5, 0.478], ["N", 0.0, 0.8333, 0.478], ["N", 1.0, 0.3333, 0.478], ["Ga", 0.1667, 0.6667, 0.4359], ["Ga", 0.3333, 1.0, 0.4359], ["Ga", 0.1667, 0.1667, 0.4359], ["Ga", 0.3333, 0.5, 0.4359], ["Ga", 0.5, 0.8333, 0.4359], ["Ga", 0.5, 0.3333, 0.4359], ["Ga", 0.6667, 0.6667, 0.4359], ["Ga", 0.8333, 1.0, 0.4359], ["Ga", 0.6667, 0.1667, 0.4359], ["Ga", 0.8333, 0.5, 0.4359], ["Ga", 0.0, 0.8333, 0.4359], ["Ga", 1.0, 0.3333, 0.4359], ["N", 0.0, 0.5, 0.4221], ["N", 0.1667, 0.8333, 0.4221], ["N", 0.0, 0.0, 0.4221], ["N", 0.1667, 0.3333, 0.4221], ["N", 0.3333, 0.6667, 0.4221], ["N", 0.3333, 0.1667, 0.4221], ["N", 0.5, 0.5, 0.4221], ["N", 0.6667, 0.8333, 0.4221], ["N", 0.5, 0.0, 0.4221], ["N", 0.6667, 0.3333, 0.4221], ["N", 0.8333, 0.6667, 0.4221], ["N", 0.8333, 0.1667, 0.4221], ["Ga", 0.0, 0.5, 0.38], ["Ga", 0.1667, 0.8333, 0.38], ["Ga", 0.0, 0.0, 0.38], ["Ga", 0.1667, 0.3333, 0.38], ["Ga", 0.3333, 0.6667, 0.38], ["Ga", 0.3333, 0.1667, 0.38], ["Ga", 0.5, 0.5, 0.38], ["Ga", 0.6667, 0.8333, 0.38], ["Ga", 0.5, 0.0, 0.38], ["Ga", 0.6667, 0.3333, 0.38], ["Ga", 0.8333, 0.6667, 0.38], ["Ga", 0.8333, 0.1667, 0.38], ["N", 0.1667, 0.6667, 0.3663], ["N", 0.3333, 1.0, 0.3663], ["N", 0.1667, 0.1667, 0.3663], ["N", 0.3333, 0.5, 0.3663], ["N", 0.5, 0.8333, 0.3663], ["N", 0.5, 0.3333, 0.3663], ["N", 0.6667, 0.6667, 0.3663], ["N", 0.8333, 1.0, 0.3663], ["N", 0.6667, 0.1667, 0.3663], ["N", 0.8333, 0.5, 0.3663], ["N", 0.0, 0.8333, 0.3663], ["N", 1.0, 0.3333, 0.3663], ["H", 0.3333, 1.0, 0.3443], ["H", 0.1667, 0.1667, 0.3443], ["H", 0.3333, 0.5, 0.3443], ["H", 0.5, 0.8333, 0.3443], ["H", 0.6667, 0.6667, 0.3443], ["H", 0.6667, 0.1667, 0.3443], ["H", 0.8333, 0.5, 0.3443], ["H", 0.0, 0.8333, 0.3443], ["H", 1.0, 0.3333, 0.3443], ["Ga", 0.0071, 0.5055, 0.0053], ["Ga", 0.1719, 0.8416, 0.9987], ["Ga", 0.0043, 0.0053, 0.9998], ["Ga", 0.1725, 0.3365, 0.9985], ["Ga", 0.3316, 0.6729, 0.9972], ["Ga", 0.3432, 0.1742, 0.9998], ["Ga", 0.5058, 0.5006, 0.9972], ["Ga", 0.6723, 0.8343, 0.9981], ["Ga", 0.5041, 0.0028, 0.0079], ["Ga", 0.6801, 0.3352, 0.9989], ["Ga", 0.8377, 0.6685, 0.0004], ["Ga", 0.843, 0.1696, 0.0028], ["N", 0.1754, 0.6786, 0.0147], ["N", 0.3386, 0.0058, 0.0144], ["N", 0.1723, 0.1699, 0.0136], ["N", 0.3404, 0.5095, 0.012], ["N", 0.5029, 0.8335, 0.0118], ["N", 0.5128, 0.3385, 0.0137], ["N", 0.6694, 0.6678, 0.0128], ["N", 0.8349, 0.9988, 0.0143], ["N", 0.6731, 0.1679, 0.0147], ["N", 0.8366, 0.5031, 0.0149], ["N", 0.004, 0.8371, 0.0134], ["N", 0.0081, 0.3362, 0.0152], ["Ga", 0.1694, 0.6696, 0.0563], ["Ga", 0.3317, 0.0008, 0.0567], ["Ga", 0.1672, 0.1674, 0.0555], ["Ga", 0.3346, 0.5013, 0.0546], ["Ga", 0.5001, 0.8305, 0.056], ["Ga", 0.502, 0.3348, 0.0554], ["Ga", 0.6664, 0.6659, 0.0551], ["Ga", 0.8335, 0.9988, 0.056], ["Ga", 0.669, 0.1692, 0.0571], ["Ga", 0.8327, 0.5005, 0.0565], ["Ga", 0.0004, 0.8337, 0.0555], ["Ga", 0.0022, 0.3335, 0.0567], ["N", 0.0, 0.5, 0.0696], ["N", 0.1667, 0.8333, 0.0696], ["N", 0.0, 0.0, 0.0696], ["N", 0.1667, 0.3333, 0.0696], ["N", 0.3333, 0.6667, 0.0696], ["N", 0.3333, 0.1667, 0.0696], ["N", 0.5, 0.5, 0.0696], ["N", 0.6667, 0.8333, 0.0696], ["N", 0.5, 0.0, 0.0696], ["N", 0.6667, 0.3333, 0.0696], ["N", 0.8333, 0.6667, 0.0696], ["N", 0.8333, 0.1667, 0.0696], ["Ga", 0.0, 0.5, 0.1117], ["Ga", 0.1667, 0.8333, 0.1117], ["Ga", 0.0, 0.0, 0.1117], ["Ga", 0.1667, 0.3333, 0.1117], ["Ga", 0.3333, 0.6667, 0.1117], ["Ga", 0.3333, 0.1667, 0.1117], ["Ga", 0.5, 0.5, 0.1117], ["Ga", 0.6667, 0.8333, 0.1117], ["Ga", 0.5, 0.0, 0.1117], ["Ga", 0.6667, 0.3333, 0.1117], ["Ga", 0.8333, 0.6667, 0.1117], ["Ga", 0.8333, 0.1667, 0.1117], ["N", 0.1667, 0.6667, 0.1255], ["N", 0.3333, 1.0, 0.1255], ["N", 0.1667, 0.1667, 0.1255], ["N", 0.3333, 0.5, 0.1255], ["N", 0.5, 0.8333, 0.1255], ["N", 0.5, 0.3333, 0.1255], ["N", 0.6667, 0.6667, 0.1255], ["N", 0.8333, 1.0, 0.1255], ["N", 0.6667, 0.1667, 0.1255], ["N", 0.8333, 0.5, 0.1255], ["N", 0.0, 0.8333, 0.1255], ["N", 1.0, 0.3333, 0.1255], ["Ga", 0.1667, 0.6667, 0.1676], ["Ga", 0.3333, 1.0, 0.1676], ["Ga", 0.1667, 0.1667, 0.1676], ["Ga", 0.3333, 0.5, 0.1676], ["Ga", 0.5, 0.8333, 0.1676], ["Ga", 0.5, 0.3333, 0.1676], ["Ga", 0.6667, 0.6667, 0.1676], ["Ga", 0.8333, 1.0, 0.1676], ["Ga", 0.6667, 0.1667, 0.1676], ["Ga", 0.8333, 0.5, 0.1676], ["Ga", 0.0, 0.8333, 0.1676], ["Ga", 1.0, 0.3333, 0.1676], ["N", 0.0, 0.5, 0.1813], ["N", 0.1667, 0.8333, 0.1813], ["N", 0.0, 0.0, 0.1813], ["N", 0.1667, 0.3333, 0.1813], ["N", 0.3333, 0.6667, 0.1813], ["N", 0.3333, 0.1667, 0.1813], ["N", 0.5, 0.5, 0.1813], ["N", 0.6667, 0.8333, 0.1813], ["N", 0.5, 0.0, 0.1813], ["N", 0.6667, 0.3333, 0.1813], ["N", 0.8333, 0.6667, 0.1813], ["N", 0.8333, 0.1667, 0.1813], ["Ga", 0.0, 0.5, 0.2234], ["Ga", 0.1667, 0.8333, 0.2234], ["Ga", 0.0, 0.0, 0.2234], ["Ga", 0.1667, 0.3333, 0.2234], ["Ga", 0.3333, 0.6667, 0.2234], ["Ga", 0.3333, 0.1667, 0.2234], ["Ga", 0.5, 0.5, 0.2234], ["Ga", 0.6667, 0.8333, 0.2234], ["Ga", 0.5, 0.0, 0.2234], ["Ga", 0.6667, 0.3333, 0.2234], ["Ga", 0.8333, 0.6667, 0.2234], ["Ga", 0.8333, 0.1667, 0.2234], ["N", 0.1667, 0.6667, 0.2372], ["N", 0.3333, 1.0, 0.2372], ["N", 0.1667, 0.1667, 0.2372], ["N", 0.3333, 0.5, 0.2372], ["N", 0.5, 0.8333, 0.2372], ["N", 0.5, 0.3333, 0.2372], ["N", 0.6667, 0.6667, 0.2372], ["N", 0.8333, 1.0, 0.2372], ["N", 0.6667, 0.1667, 0.2372], ["N", 0.8333, 0.5, 0.2372], ["N", 0.0, 0.8333, 0.2372], ["N", 1.0, 0.3333, 0.2372], ["H", 0.3333, 1.0, 0.2591], ["H", 0.1667, 0.1667, 0.2591], ["H", 0.3333, 0.5, 0.2591], ["H", 0.5, 0.8333, 0.2591], ["H", 0.6667, 0.6667, 0.2591], ["H", 0.6667, 0.1667, 0.2591], ["H", 0.8333, 0.5, 0.2591], ["H", 0.0, 0.8333, 0.2591], ["H", 1.0, 0.3333, 0.2591], ["O", 0.2875, 0.6497, 0.6483], ["Sc", 0.2198, 0.8921, 0.7761], ["Sc", 0.8825, 0.056, 0.7126], ["N", 0.7446, 0.4589, 0.6973], ["O", 0.7298, 0.5102, 0.911], ["O", 0.5541, 0.8765, 0.8169], ["O", 0.8449, 0.2327, 0.6896], ["O", 0.9619, 0.1216, 0.8986], ["O", 0.989, 0.7622, 0.7161], ["O", 0.3188, 0.8516, 0.8052], ["O", 0.7385, 0.7459, 0.7854], ["N", 0.188, 0.8759, 0.9584], ["O", 0.258, 0.5224, 0.8128], ["O", 0.3655, 0.4375, 0.8632], ["N", 0.664, 0.0648, 0.8567], ["O", 0.2509, 0.4752, 0.6916], ["N", 0.9357, 0.3671, 0.9188], ["O", 0.3177, 0.2808, 0.9127], ["Sc", 0.1555, 0.2818, 0.887], ["O", 0.4901, 0.5054, 0.644], ["Sc", 0.05, 0.5177, 0.8804], ["O", 0.8632, 0.5896, 0.8009], ["O", 0.5206, 0.6176, 0.905], ["Si", 0.6199, 0.6374, 0.7628], ["Sc", 0.2138, 0.0712, 0.8251], ["O", 0.6727, 0.2252, 0.8028], ["Sc", 0.6584, 0.1235, 0.6679], ["Sc", 0.2967, 0.3575, 0.6649], ["Sc", 0.2901, 0.0562, 0.9288], ["N", 0.8316, 0.4194, 0.7509], ["O", 0.0199, 0.0431, 0.6397], ["N", 0.7653, 0.6459, 0.6485], ["Si", 0.1222, 0.7418, 0.7247], ["Sc", 0.8139, 0.6891, 0.6944], ["Sc", 0.8227, 0.0011, 0.9351], ["O", 0.6142, 0.6853, 0.6889], ["Si", 0.9412, 0.5412, 0.7757], ["Sc", 0.3801, 0.4402, 0.8185], ["O", 0.9658, 0.4301, 0.7965], ["N", 0.5563, 0.2482, 0.897], ["N", 0.8052, 0.9001, 0.845], ["Sc", 0.1454, 0.4846, 0.9401], ["O", 0.027, 0.522, 0.9669], ["N", 0.2406, 0.192, 0.7461], ["N", 0.0936, 0.6707, 0.9148], ["Sc", 0.9235, 0.4483, 0.6896], ["O", 0.9721, 0.4334, 0.6478], ["O", 0.1629, 0.6781, 0.8542], ["Sc", 0.9627, 0.9583, 0.8776], ["O", 0.9199, 0.1655, 0.797], ["O", 0.6117, 0.7903, 0.6391], ["O", 0.6756, 0.829, 0.9583], ["N", 0.1992, 0.3511, 0.9581], ["Sc", 0.9919, 0.8448, 0.9394], ["O", 0.4372, 0.9948, 0.6421], ["Sc", 0.5798, 0.3711, 0.6701], ["O", 0.6254, 0.4339, 0.8548], ["O", 0.6684, 0.945, 0.7055], ["Sc", 0.6606, 0.6655, 0.9336], ["O", 0.2556, 0.9026, 0.7317], ["Sc", 0.3275, 0.7111, 0.8287], ["Si", 0.7033, 0.4382, 0.734], ["Sc", 0.7565, 0.4063, 0.8256], ["O", 0.9844, 0.9957, 0.9601], ["N", 0.0868, 0.1811, 0.6875], ["O", 0.7851, 0.1135, 0.6385], ["Sc", 0.5309, 0.0468, 0.8898], ["Si", 0.6973, 0.4033, 0.8831], ["O", 0.905, 0.9544, 0.7447], ["Sc", 0.0438, 0.108, 0.7727], ["O", 0.0434, 0.8675, 0.8498], ["O", 0.1969, 0.2594, 0.8025], ["N", 0.7062, 0.1017, 0.9173], ["N", 0.0695, 0.6877, 0.7604], ["Sc", 0.5729, 0.3409, 0.9378], ["O", 0.3651, 0.0859, 0.7898], ["Sc", 0.4908, 0.0397, 0.8195], ["Si", 0.0634, 0.0254, 0.6726], ["Si", 0.3963, 0.576, 0.8833], ["O", 0.434, 0.7077, 0.8631], ["O", 0.1182, 0.9522, 0.9052], ["O", 0.4875, 0.1439, 0.6849], ["Si", 0.5628, 0.7784, 0.7101], ["O", 0.2378, 0.5063, 0.899], ["Si", 0.2323, 0.7784, 0.9368], ["Sc", 0.4079, 0.2713, 0.7742], ["O", 0.841, 0.664, 0.9594], ["Sc", 0.1876, 0.8514, 0.8743], ["O", 0.1736, 0.1509, 0.861], ["O", 0.0414, 0.3352, 0.8593], ["Sc", 0.1802, 0.3101, 0.723], ["N", 0.8349, 0.4034, 0.8662], ["O", 0.4121, 0.7457, 0.6986], ["O", 0.8371, 0.8399, 0.9128], ["Sc", 0.334, 0.1267, 0.7162], ["O", 0.4955, 0.5001, 0.7801], ["N", 0.0533, 0.9307, 0.7914], ["Si", 0.6242, 0.6661, 0.6534], ["O", 0.8569, 0.1683, 0.9633], ["O", 0.3011, 0.6958, 0.9553], ["Sc", 0.8857, 0.7997, 0.8192], ["Sc", 0.4135, 0.2603, 0.8669], ["O", 0.411, 0.2767, 0.8235], ["O", 0.3711, 0.2033, 0.6397], ["Sc", 0.9131, 0.7883, 0.7571], ["Sc", 0.8255, 0.2474, 0.7744], ["O", 0.3482, 0.9073, 0.9144], ["Si", 0.2661, 0.6292, 0.6832], ["O", 0.5469, 0.3019, 0.7421], ["N", 0.72, 0.6014, 0.7401], ["N", 0.3654, 0.2023, 0.9599], ["Si", 0.3364, 0.3362, 0.9474], ["O", 0.9124, 0.9113, 0.6867], ["O", 0.5547, 0.7149, 0.7422], ["N", 0.1284, 0.6308, 0.6999], ["O", 0.4003, 0.3198, 0.6941], ["N", 0.7249, 0.326, 0.9585], ["Sc", 0.8428, 0.2104, 0.8813], ["Sc", 0.0711, 0.3387, 0.8165], ["Si", 0.7988, 0.2411, 0.9398], ["Si", 0.3624, 0.0725, 0.6594], ["N", 0.208, 0.0067, 0.6765], ["O", 0.6618, 0.2882, 0.6433], ["O", 0.1601, 0.3366, 0.6361], ["N", 0.3637, 0.0351, 0.856], ["Sc", 0.9764, 0.2394, 0.6559], ["Sc", 0.9001, 0.5278, 0.938], ["O", 0.9925, 0.2295, 0.7417], ["Si", 0.6775, 0.9359, 0.8407], ["N", 0.5039, 0.4788, 0.9557]]}, "structure_after_r2scan": {"lattice_angstrom": [[9.567, 5.524, 0.0], [-9.567, 5.524, 0.0], [0.0, 0.0, 46.494]], "sites_fractional": [["Ga", 0.9899, 0.4854, 0.6095], ["Ga", 0.1579, 0.8265, 0.5979], ["Ga", 0.9975, 0.0002, 0.6025], ["Ga", 0.1613, 0.3313, 0.5983], ["Ga", 0.3259, 0.6628, 0.6094], ["Ga", 0.3319, 0.1709, 0.6011], ["Ga", 0.4945, 0.4985, 0.6017], ["Ga", 0.658, 0.8303, 0.6015], ["Ga", 0.4859, 0.9947, 0.6035], ["Ga", 0.6642, 0.3253, 0.6049], ["Ga", 0.8179, 0.6572, 0.6092], ["Ga", 0.8174, 0.1533, 0.6006], ["N", 0.1575, 0.6571, 0.5926], ["N", 0.3221, 0.9972, 0.5887], ["N", 0.165, 0.1646, 0.5874], ["N", 0.3309, 0.5044, 0.5895], ["N", 0.4866, 0.8291, 0.5906], ["N", 0.5023, 0.3356, 0.5892], ["N", 0.6619, 0.6632, 0.589], ["N", 0.828, 0.9921, 0.5883], ["N", 0.6531, 0.1577, 0.5886], ["N", 0.831, 0.4975, 0.5928], ["N", 0.989, 0.8252, 0.5917], ["N", 0.9872, 0.3257, 0.5892], ["Ga", 0.1657, 0.6625, 0.5487], ["Ga", 0.3333, 0.0006, 0.5467], ["Ga", 0.1667, 0.1661, 0.5464], ["Ga", 0.3346, 0.5026, 0.5476], ["Ga", 0.4972, 0.8322, 0.5485], ["Ga", 0.5018, 0.3347, 0.5475], ["Ga", 0.6671, 0.6662, 0.5477], ["Ga", 0.8325, 0.9988, 0.547], ["Ga", 0.6646, 0.166, 0.5473], ["Ga", 0.8337, 0.5004, 0.5499], ["Ga", 0.9962, 0.8315, 0.548], ["Ga", 0.9973, 0.3332, 0.5476], ["N", 0.0, 0.5, 0.5338], ["N", 0.1667, 0.8333, 0.5338], ["N", 0.0, 0.0, 0.5338], ["N", 0.1667, 0.3333, 0.5338], ["N", 0.3333, 0.6667, 0.5338], ["N", 0.3333, 0.1667, 0.5338], ["N", 0.5, 0.5, 0.5338], ["N", 0.6667, 0.8333, 0.5338], ["N", 0.5, 0.0, 0.5338], ["N", 0.6667, 0.3333, 0.5338], ["N", 0.8333, 0.6667, 0.5338], ["N", 0.8333, 0.1667, 0.5338], ["Ga", 0.0, 0.5, 0.4917], ["Ga", 0.1667, 0.8333, 0.4917], ["Ga", 0.0, 0.0, 0.4917], ["Ga", 0.1667, 0.3333, 0.4917], ["Ga", 0.3333, 0.6667, 0.4917], ["Ga", 0.3333, 0.1667, 0.4917], ["Ga", 0.5, 0.5, 0.4917], ["Ga", 0.6667, 0.8333, 0.4917], ["Ga", 0.5, 0.0, 0.4917], ["Ga", 0.6667, 0.3333, 0.4917], ["Ga", 0.8333, 0.6667, 0.4917], ["Ga", 0.8333, 0.1667, 0.4917], ["N", 0.1667, 0.6667, 0.478], ["N", 0.3333, 1.0, 0.478], ["N", 0.1667, 0.1667, 0.478], ["N", 0.3333, 0.5, 0.478], ["N", 0.5, 0.8333, 0.478], ["N", 0.5, 0.3333, 0.478], ["N", 0.6667, 0.6667, 0.478], ["N", 0.8333, 1.0, 0.478], ["N", 0.6667, 0.1667, 0.478], ["N", 0.8333, 0.5, 0.478], ["N", 0.0, 0.8333, 0.478], ["N", 1.0, 0.3333, 0.478], ["Ga", 0.1667, 0.6667, 0.4359], ["Ga", 0.3333, 1.0, 0.4359], ["Ga", 0.1667, 0.1667, 0.4359], ["Ga", 0.3333, 0.5, 0.4359], ["Ga", 0.5, 0.8333, 0.4359], ["Ga", 0.5, 0.3333, 0.4359], ["Ga", 0.6667, 0.6667, 0.4359], ["Ga", 0.8333, 1.0, 0.4359], ["Ga", 0.6667, 0.1667, 0.4359], ["Ga", 0.8333, 0.5, 0.4359], ["Ga", 0.0, 0.8333, 0.4359], ["Ga", 1.0, 0.3333, 0.4359], ["N", 0.0, 0.5, 0.4221], ["N", 0.1667, 0.8333, 0.4221], ["N", 0.0, 0.0, 0.4221], ["N", 0.1667, 0.3333, 0.4221], ["N", 0.3333, 0.6667, 0.4221], ["N", 0.3333, 0.1667, 0.4221], ["N", 0.5, 0.5, 0.4221], ["N", 0.6667, 0.8333, 0.4221], ["N", 0.5, 0.0, 0.4221], ["N", 0.6667, 0.3333, 0.4221], ["N", 0.8333, 0.6667, 0.4221], ["N", 0.8333, 0.1667, 0.4221], ["Ga", 0.0, 0.5, 0.38], ["Ga", 0.1667, 0.8333, 0.38], ["Ga", 0.0, 0.0, 0.38], ["Ga", 0.1667, 0.3333, 0.38], ["Ga", 0.3333, 0.6667, 0.38], ["Ga", 0.3333, 0.1667, 0.38], ["Ga", 0.5, 0.5, 0.38], ["Ga", 0.6667, 0.8333, 0.38], ["Ga", 0.5, 0.0, 0.38], ["Ga", 0.6667, 0.3333, 0.38], ["Ga", 0.8333, 0.6667, 0.38], ["Ga", 0.8333, 0.1667, 0.38], ["N", 0.1667, 0.6667, 0.3663], ["N", 0.3333, 1.0, 0.3663], ["N", 0.1667, 0.1667, 0.3663], ["N", 0.3333, 0.5, 0.3663], ["N", 0.5, 0.8333, 0.3663], ["N", 0.5, 0.3333, 0.3663], ["N", 0.6667, 0.6667, 0.3663], ["N", 0.8333, 1.0, 0.3663], ["N", 0.6667, 0.1667, 0.3663], ["N", 0.8333, 0.5, 0.3663], ["N", 0.0, 0.8333, 0.3663], ["N", 1.0, 0.3333, 0.3663], ["H", 0.3333, 1.0, 0.3443], ["H", 0.1667, 0.1667, 0.3443], ["H", 0.3333, 0.5, 0.3443], ["H", 0.5, 0.8333, 0.3443], ["H", 0.6667, 0.6667, 0.3443], ["H", 0.6667, 0.1667, 0.3443], ["H", 0.8333, 0.5, 0.3443], ["H", 0.0, 0.8333, 0.3443], ["H", 1.0, 0.3333, 0.3443], ["Ga", 0.0086, 0.5059, 0.0049], ["Ga", 0.1737, 0.8421, 0.9984], ["Ga", 0.0059, 0.0057, 0.9995], ["Ga", 0.1744, 0.3372, 0.9984], ["Ga", 0.3328, 0.673, 0.9969], ["Ga", 0.3447, 0.1747, 0.9996], ["Ga", 0.5075, 0.5013, 0.9971], ["Ga", 0.674, 0.8349, 0.9979], ["Ga", 0.5056, 0.0037, 0.007], ["Ga", 0.6813, 0.3354, 0.9985], ["Ga", 0.8394, 0.6687, 1.0], ["Ga", 0.8442, 0.1698, 0.0025], ["N", 0.1769, 0.6791, 0.0147], ["N", 0.3401, 0.0063, 0.0143], ["N", 0.1738, 0.1703, 0.0136], ["N", 0.3421, 0.5103, 0.0121], ["N", 0.5044, 0.8343, 0.0118], ["N", 0.5144, 0.3391, 0.0137], ["N", 0.6715, 0.6686, 0.0127], ["N", 0.8366, 0.9993, 0.0142], ["N", 0.6747, 0.1682, 0.0146], ["N", 0.8383, 0.5034, 0.0148], ["N", 0.0054, 0.8374, 0.0133], ["N", 0.0094, 0.3365, 0.0151], ["Ga", 0.1695, 0.6697, 0.056], ["Ga", 0.3319, 0.0009, 0.0564], ["Ga", 0.1672, 0.1674, 0.0553], ["Ga", 0.3348, 0.5015, 0.0544], ["Ga", 0.5001, 0.8306, 0.0556], ["Ga", 0.5022, 0.3348, 0.0551], ["Ga", 0.6666, 0.6658, 0.0548], ["Ga", 0.8337, 0.9989, 0.0557], ["Ga", 0.6689, 0.1691, 0.0568], ["Ga", 0.8327, 0.5006, 0.0562], ["Ga", 0.0005, 0.8338, 0.0552], ["Ga", 0.0024, 0.3335, 0.0564], ["N", 0.0, 0.5, 0.0696], ["N", 0.1667, 0.8333, 0.0696], ["N", 0.0, 0.0, 0.0696], ["N", 0.1667, 0.3333, 0.0696], ["N", 0.3333, 0.6667, 0.0696], ["N", 0.3333, 0.1667, 0.0696], ["N", 0.5, 0.5, 0.0696], ["N", 0.6667, 0.8333, 0.0696], ["N", 0.5, 0.0, 0.0696], ["N", 0.6667, 0.3333, 0.0696], ["N", 0.8333, 0.6667, 0.0696], ["N", 0.8333, 0.1667, 0.0696], ["Ga", 0.0, 0.5, 0.1117], ["Ga", 0.1667, 0.8333, 0.1117], ["Ga", 0.0, 0.0, 0.1117], ["Ga", 0.1667, 0.3333, 0.1117], ["Ga", 0.3333, 0.6667, 0.1117], ["Ga", 0.3333, 0.1667, 0.1117], ["Ga", 0.5, 0.5, 0.1117], ["Ga", 0.6667, 0.8333, 0.1117], ["Ga", 0.5, 0.0, 0.1117], ["Ga", 0.6667, 0.3333, 0.1117], ["Ga", 0.8333, 0.6667, 0.1117], ["Ga", 0.8333, 0.1667, 0.1117], ["N", 0.1667, 0.6667, 0.1255], ["N", 0.3333, 1.0, 0.1255], ["N", 0.1667, 0.1667, 0.1255], ["N", 0.3333, 0.5, 0.1255], ["N", 0.5, 0.8333, 0.1255], ["N", 0.5, 0.3333, 0.1255], ["N", 0.6667, 0.6667, 0.1255], ["N", 0.8333, 1.0, 0.1255], ["N", 0.6667, 0.1667, 0.1255], ["N", 0.8333, 0.5, 0.1255], ["N", 0.0, 0.8333, 0.1255], ["N", 1.0, 0.3333, 0.1255], ["Ga", 0.1667, 0.6667, 0.1676], ["Ga", 0.3333, 1.0, 0.1676], ["Ga", 0.1667, 0.1667, 0.1676], ["Ga", 0.3333, 0.5, 0.1676], ["Ga", 0.5, 0.8333, 0.1676], ["Ga", 0.5, 0.3333, 0.1676], ["Ga", 0.6667, 0.6667, 0.1676], ["Ga", 0.8333, 1.0, 0.1676], ["Ga", 0.6667, 0.1667, 0.1676], ["Ga", 0.8333, 0.5, 0.1676], ["Ga", 0.0, 0.8333, 0.1676], ["Ga", 1.0, 0.3333, 0.1676], ["N", 0.0, 0.5, 0.1813], ["N", 0.1667, 0.8333, 0.1813], ["N", 0.0, 0.0, 0.1813], ["N", 0.1667, 0.3333, 0.1813], ["N", 0.3333, 0.6667, 0.1813], ["N", 0.3333, 0.1667, 0.1813], ["N", 0.5, 0.5, 0.1813], ["N", 0.6667, 0.8333, 0.1813], ["N", 0.5, 0.0, 0.1813], ["N", 0.6667, 0.3333, 0.1813], ["N", 0.8333, 0.6667, 0.1813], ["N", 0.8333, 0.1667, 0.1813], ["Ga", 0.0, 0.5, 0.2234], ["Ga", 0.1667, 0.8333, 0.2234], ["Ga", 0.0, 0.0, 0.2234], ["Ga", 0.1667, 0.3333, 0.2234], ["Ga", 0.3333, 0.6667, 0.2234], ["Ga", 0.3333, 0.1667, 0.2234], ["Ga", 0.5, 0.5, 0.2234], ["Ga", 0.6667, 0.8333, 0.2234], ["Ga", 0.5, 0.0, 0.2234], ["Ga", 0.6667, 0.3333, 0.2234], ["Ga", 0.8333, 0.6667, 0.2234], ["Ga", 0.8333, 0.1667, 0.2234], ["N", 0.1667, 0.6667, 0.2372], ["N", 0.3333, 1.0, 0.2372], ["N", 0.1667, 0.1667, 0.2372], ["N", 0.3333, 0.5, 0.2372], ["N", 0.5, 0.8333, 0.2372], ["N", 0.5, 0.3333, 0.2372], ["N", 0.6667, 0.6667, 0.2372], ["N", 0.8333, 1.0, 0.2372], ["N", 0.6667, 0.1667, 0.2372], ["N", 0.8333, 0.5, 0.2372], ["N", 0.0, 0.8333, 0.2372], ["N", 1.0, 0.3333, 0.2372], ["H", 0.3333, 1.0, 0.2591], ["H", 0.1667, 0.1667, 0.2591], ["H", 0.3333, 0.5, 0.2591], ["H", 0.5, 0.8333, 0.2591], ["H", 0.6667, 0.6667, 0.2591], ["H", 0.6667, 0.1667, 0.2591], ["H", 0.8333, 0.5, 0.2591], ["H", 0.0, 0.8333, 0.2591], ["H", 1.0, 0.3333, 0.2591], ["O", 0.2897, 0.6515, 0.6482], ["Sc", 0.2243, 0.8941, 0.7762], ["Sc", 0.8862, 0.0562, 0.713], ["N", 0.7484, 0.4601, 0.6974], ["O", 0.7344, 0.5108, 0.9108], ["O", 0.5564, 0.875, 0.817], ["O", 0.8473, 0.2333, 0.6901], ["O", 0.9649, 0.1207, 0.8985], ["O", 0.9921, 0.7629, 0.7162], ["O", 0.3217, 0.8538, 0.8054], ["O", 0.7418, 0.7477, 0.7853], ["N", 0.192, 0.8775, 0.9583], ["O", 0.2596, 0.5223, 0.8126], ["O", 0.3675, 0.4359, 0.8629], ["N", 0.6661, 0.0624, 0.8569], ["O", 0.2524, 0.476, 0.6915], ["N", 0.938, 0.3663, 0.9189], ["O", 0.3204, 0.2814, 0.9129], ["Sc", 0.1595, 0.2808, 0.8865], ["O", 0.4904, 0.5073, 0.6439], ["Sc", 0.0547, 0.5175, 0.8796], ["O", 0.8673, 0.5931, 0.8004], ["O", 0.522, 0.615, 0.9048], ["Si", 0.6237, 0.6407, 0.7626], ["Sc", 0.2163, 0.0716, 0.8247], ["O", 0.676, 0.2265, 0.8028], ["Sc", 0.6611, 0.122, 0.6692], ["Sc", 0.2986, 0.3562, 0.6654], ["Sc", 0.2925, 0.0574, 0.9281], ["N", 0.837, 0.4222, 0.7506], ["O", 0.0224, 0.045, 0.6399], ["N", 0.7656, 0.6438, 0.6487], ["Si", 0.1262, 0.7439, 0.7247], ["Sc", 0.8177, 0.6904, 0.695], ["Sc", 0.8258, 0.0015, 0.9345], ["O", 0.617, 0.6864, 0.6889], ["Si", 0.9457, 0.5434, 0.7755], ["Sc", 0.3831, 0.4422, 0.8182], ["O", 0.9662, 0.4312, 0.7969], ["N", 0.5609, 0.2506, 0.8967], ["N", 0.8072, 0.8976, 0.8451], ["Sc", 0.1461, 0.4833, 0.9395], ["O", 0.0291, 0.5219, 0.9668], ["N", 0.2447, 0.1946, 0.7462], ["N", 0.0979, 0.6699, 0.9149], ["Sc", 0.9269, 0.4492, 0.6909], ["O", 0.9739, 0.4342, 0.6481], ["O", 0.1687, 0.6794, 0.8544], ["Sc", 0.9651, 0.9578, 0.8774], ["O", 0.9234, 0.1689, 0.7965], ["O", 0.6151, 0.792, 0.6394], ["O", 0.6793, 0.8285, 0.9583], ["N", 0.2029, 0.3529, 0.9584], ["Sc", 0.995, 0.8451, 0.939], ["O", 0.4382, 0.9935, 0.6423], ["Sc", 0.583, 0.3712, 0.6707], ["O", 0.6321, 0.4372, 0.8544], ["O", 0.6713, 0.9471, 0.7047], ["Sc", 0.6632, 0.6655, 0.9331], ["O", 0.259, 0.9052, 0.7315], ["Sc", 0.3313, 0.7115, 0.8282], ["Si", 0.7075, 0.4401, 0.7341], ["Sc", 0.7622, 0.4081, 0.8251], ["O", 0.9869, 0.9949, 0.9601], ["N", 0.0906, 0.1822, 0.6877], ["O", 0.7877, 0.1146, 0.6392], ["Sc", 0.5337, 0.0468, 0.8895], ["Si", 0.7017, 0.4047, 0.8826], ["O", 0.9079, 0.9553, 0.7448], ["Sc", 0.0463, 0.1087, 0.7729], ["O", 0.047, 0.8688, 0.8495], ["O", 0.2, 0.2588, 0.8028], ["N", 0.7078, 0.1008, 0.9175], ["N", 0.075, 0.6892, 0.7603], ["Sc", 0.5755, 0.3415, 0.937], ["O", 0.3674, 0.0874, 0.7901], ["Sc", 0.4936, 0.0398, 0.8194], ["Si", 0.066, 0.0261, 0.6728], ["Si", 0.3985, 0.5742, 0.8828], ["O", 0.436, 0.7063, 0.8629], ["O", 0.1207, 0.952, 0.905], ["O", 0.4897, 0.1433, 0.6851], ["Si", 0.5661, 0.7808, 0.7097], ["O", 0.2408, 0.5045, 0.8989], ["Si", 0.2362, 0.7795, 0.9367], ["Sc", 0.4136, 0.2739, 0.7747], ["O", 0.8447, 0.6638, 0.9594], ["Sc", 0.1914, 0.8525, 0.8739], ["O", 0.1791, 0.1512, 0.861], ["O", 0.0451, 0.335, 0.8593], ["Sc", 0.1832, 0.3114, 0.7234], ["N", 0.8392, 0.4037, 0.8661], ["O", 0.4147, 0.7465, 0.6985], ["O", 0.8404, 0.8398, 0.9128], ["Sc", 0.3373, 0.127, 0.717], ["O", 0.4985, 0.504, 0.7797], ["N", 0.0564, 0.9315, 0.7915], ["Si", 0.6264, 0.6668, 0.6536], ["O", 0.8577, 0.1672, 0.9633], ["O", 0.3031, 0.6962, 0.9556], ["Sc", 0.8882, 0.7989, 0.8192], ["Sc", 0.4187, 0.2611, 0.866], ["O", 0.4186, 0.2818, 0.8228], ["O", 0.3739, 0.203, 0.6401], ["Sc", 0.9166, 0.7895, 0.7573], ["Sc", 0.8269, 0.2483, 0.7743], ["O", 0.3517, 0.9081, 0.9144], ["Si", 0.2684, 0.6302, 0.6832], ["O", 0.5517, 0.3039, 0.7423], ["N", 0.7221, 0.6024, 0.74], ["N", 0.3668, 0.2021, 0.9599], ["Si", 0.3396, 0.3374, 0.9474], ["O", 0.9145, 0.9121, 0.6867], ["O", 0.5607, 0.7214, 0.7421], ["N", 0.1316, 0.6334, 0.6996], ["O", 0.4044, 0.321, 0.6943], ["N", 0.7257, 0.3255, 0.9584], ["Sc", 0.8461, 0.2091, 0.881], ["Sc", 0.0742, 0.3398, 0.8164], ["Si", 0.8003, 0.2406, 0.9397], ["Si", 0.3642, 0.0715, 0.6598], ["N", 0.2096, 0.0061, 0.6765], ["O", 0.6631, 0.2869, 0.6436], ["O", 0.1625, 0.3387, 0.6365], ["N", 0.3678, 0.0375, 0.8562], ["Sc", 0.9792, 0.2405, 0.6568], ["Sc", 0.9044, 0.5287, 0.9373], ["O", 0.9957, 0.2304, 0.7416], ["Si", 0.6799, 0.9339, 0.8407], ["N", 0.5077, 0.4793, 0.956]]}, "definitions": "The barrier for holes is the channel's valence edge less the insulator's, and that for electrons is the insulator's conduction edge less the channel's. By our own rule, the glass's valence edge passes over one filled level for every 20 anions, which in oxides usually puts it 0.2 to 0.7 eV under the highest, and with nitrogen can put it further. Its conduction edge passes over up to as many empty levels that are spread over fewer than ten atoms.", "run_times": ["r²SCAN and HSE06 on the channel's crystal (4 atoms): 11 s on 16 vCPUs (Intel Xeon).", "melt, quench and vibrations of the glass with PET-MAD, 6 runs (112 atoms): 2,162 to 3,816 s each on 4 vCPUs (AMD EPYC).", "r²SCAN relaxation of the glass in the DFT code, 6 runs (112 atoms): 128 to 988 s each on 16 vCPUs (AMD EPYC, Intel Xeon).", "levels of the glass in the DFT code, once with HSE06 and twice with dielectric-dependent PBE0, 6 runs (112 atoms): 221 to 437 s each on 16 vCPUs (AMD EPYC).", "melt and quench of the insulator on the channel with PET-MAD, 10 runs (298 atoms): 1,197 to 2,655 s each on 16 vCPUs (AMD EPYC, Intel Xeon).", "r²SCAN relaxation of the stack in the DFT code, 10 runs (388 atoms): 313 to 947 s each on 16 vCPUs (AMD EPYC, Intel Xeon)."]}